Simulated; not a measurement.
{"formula": "LaFe2Al", "space_group": "Pmma", "property": "relaxed structure and formation energy", "method": {"name": "r²SCAN", "program": "dft", "known_error": "On magnetic metals in our tests, it missed measured formation enthalpies by 0.08 eV per atom and volumes by 2% on average. Its competing phases and elements may have used one too. Put on one zero, their energies agreed within 0.13 meV per atom in nine of ten, but about one magnetic run in fifty ended in another state."}, "notes": ["A learned potential took the relaxation's first steps, and DFT finished it. No distortion of lower symmetry was looked for, except any that an order of spins or orbitals brings, so the crystal may be unstable against one.", "The hull is built from a list of measured and predicted phases of these elements, in the same method. Most of those were relaxed by a learned potential and then loosely by DFT, which in a few left the potential's cell as it was.", "In our tests the cohesive energies of 22 transition metals missed by 0.4 eV per atom on average, and a compound carries its elements' errors in proportion.", "The states at the Fermi level are averaged over about 0.1 eV.", "A label such as Fe1 counts that element's sites, in the structure's order.", "The formation energy is relative to double hcp La, ferromagnetic bcc Fe and fcc Al.", "Our list of phases has no other structure of this formula, so none was compared.", "r²SCAN puts the magnetic metals Cr, Fe and Co too low in energy beside many of their compounds, so one that has been made can seem unstable, most of all where that element is among its competing phases. In our tests, the formation energies of CoSb, Co₂P, Zr₂Co, HfCo₂, FeGe, FeSi and Cr₃Si lay about 0.1 to 0.2 eV per atom above measured ones, but those of Pt's alloys with Cr or Fe (CrPt₃, FePt, FePt₃ and Fe₃Pt) lay about as far below.", "r²SCAN can give a metal moments that are too large, or that the real one lacks, and can choose the wrong order."], "caution": "Some of these results are doubtful; see the notes after them.", "values": {"formation_energy_eV_per_atom": -0.165, "energy_above_hull_meV_per_atom": 68, "cohesive_energy_eV_per_atom": 4.38, "band_gap_eV": 0.0, "states_at_fermi_level_per_eV_per_atom": 0.59, "unenhanced_sommerfeld_coefficient_mJ_per_K2_per_mol_of_atoms": 1.4, "density_g_per_cm3": 6.02, "volume_Å3_per_atom": 19.15, "magnetic_order": "antiferromagnetic", "kind_of_order_is_decided_in_this_method": false, "net_moment_μB_per_formula_unit": 0.0, "dimensions_of_bonding": 3, "is_polar": false, "nearest_neighbours_Å": {"Fe–Fe": 2.47, "Fe–Al": 2.56, "La–Fe": 2.98}, "neighbours": {"La": "7 Fe (1 at 2.98, 2 at 3.15 and 4 at 3.37 Å), 6 Al (4 at 3.30 and 2 at 3.38 Å) and 4 La (2 at 3.66 and 2 at 4.02 Å)", "Fe1": "6 Fe (4 at 2.47 and 2 at 2.61 Å), 2 Al at 2.56 Å and 4 La at 3.37 Å [icosahedron]", "Fe2": "6 Fe (4 at 2.47 and 2 at 2.88 Å), 2 Al at 2.57 Å and 3 La (1 at 2.98 and 2 at 3.15 Å)", "Al": "4 Fe (2 at 2.56 and 2 at 2.57 Å) and 6 La (4 at 3.30 and 2 at 3.38 Å)"}, "shortest_distances_of_other_pairs_Å": {"Al–Al": 3.89}, "lowest_mixture_of_other_formulas": [{"formula": "LaAl", "space_group": "Cmcm", "share_of_atoms": 0.5, "formation_energy_eV_per_atom": -0.466, "structure_is_from": "the Materials Project"}, {"formula": "Fe", "share_of_atoms": 0.5}], "energy_above_that_mixture_meV_per_atom": 68}, "structure": {"cell": {"a": 5.225, "b": 4.017, "c": 7.298}, "sites": [["La", "2e", 0.25, 0, 0.3246], ["Fe", "2b", 0, 0.5, 0], ["Fe", "2e", 0.25, 0, 0.9168], ["Al", "2f", 0.25, 0.5, 0.6977]], "relaxed_in": "r²SCAN", "before_relaxation": {"source": "a calculated one from the Alexandria database", "space_group": "Pmma", "cell": {"a": 5.138, "b": 4.02, "c": 7.205}, "sites": [["La", "2e", 0.25, 0, 0.3199], ["Fe", "2b", 0, 0.5, 0], ["Fe", "2e", 0.25, 0, 0.9168], ["Al", "2f", 0.25, 0.5, 0.694]]}}, "notes_on_the_results": {"notes": ["The relaxed crystal is itself among the listed phases, one from Alexandria.", "The magnetic order is undecided, since the lowest states are too close to rank with confidence."]}, "run_times": {"relaxation_and_ground_state": ["The learned potential PET-OMat, first guess at the structure, which DFT may not use (8 atoms): 8 s on 4 vCPUs (Intel Xeon).", "r²SCAN single point, 9 runs (8 atoms): from 11 s (280 k-points, light settings) to 31 s (280 k-points, spin-polarised, light settings) on 4 vCPUs (AMD EPYC), summing to 3.0 min.", "r²SCAN single point, 20 runs (spin-polarised): from 11 s (16 atoms, 140 k-points, light settings) to 40 s (32 atoms, 96 k-points, light settings) on 16 vCPUs (AMD EPYC), summing to 6.8 min.", "r²SCAN relaxation, 3 runs (8 atoms, spin-polarised): from 16 s (280 k-points, 6 steps) to 29 s (560 k-points, 6 steps) on 16 vCPUs (AMD EPYC), summing to 68 s.", "r²SCAN single point with band energies (16 atoms, 288 k-points, bands at 160 k-points, spin-polarised): 56 s on 16 vCPUs (AMD EPYC).", "Together these used 2.6 vCPU-hours."]}}